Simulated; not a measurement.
{"formula": "CuHgPu2O8", "space_group": "Pm", "property": "relaxed structure and formation energy", "method": {"name": "r²SCAN", "program": "dft", "known_error": "On compounds of Pa to Cm in our tests, with or without rVV10, it missed over 50 measured formation enthalpies by 0.07 to 0.08 eV per atom and 147 volumes by 2.2% on average."}, "notes": ["A learned potential took the relaxation's first steps, and DFT finished it. No distortion of lower symmetry was looked for, except any that an order of spins or orbitals brings, so the crystal may be unstable against one.", "The values with spin–orbit coupling rest on a further run, with no atom moved and the spins started along c. All the others leave it out. With Pa to Cm we haven't tested the coupling's effect on the formation energy against measurement, and it can differ much between functionals and between programs.", "The hull is built from a list of measured and predicted phases of these elements, in the same method. Most of those were relaxed by a learned potential and then loosely by DFT, which in a few left the potential's cell as it was.", "In our tests the cohesive energies of 22 transition metals missed by 0.4 eV per atom on average, and a compound carries its elements' errors in proportion.", "In our tests the cohesive energies of Th to Cm missed by up to 1 eV per atom.", "The density takes Pu's mass number as 244.", "A label such as O1 counts that element's sites, in the structure's order.", "Our list of phases has no other structure of this formula, so none was compared.", "r²SCAN binds monovalent Cu in oxides too weakly against divalent Cu and the metal, by about 0.1 eV for each Cu atom in our test against measurement. So it makes Cu₂O unstable against CuO and Cu, though the real one is stable.", "A partly filled 5f shell has several states in r²SCAN, and a calculation can end in one that is up to 0.1 eV per atom above the lowest, with another gap and another ranking of the magnetic orders. An order of the 5f electrons can distort a crystal far more here than it really does: in our tests it strained a cubic one by 3.5%.", "The moments on plutonium are the spins alone, without the orbital moment, which opposes the spin and is usually as large or larger. The real moments on plutonium, and their order, may be quite different, or they may vanish.", "Plutonium has no stable isotope, so this crystal is radioactive.", "Its gap is called direct or indirect in the zone of the magnetic cell, which is twice as large as the crystal's primitive cell and folds its bands. r²SCAN puts the filled 5f levels of plutonium too high and the empty ones too low, so the real gap may be much wider than r²SCAN's, as it was by 1.5 to 2 eV in our tests of three dioxides.", "r²SCAN can choose the wrong magnetic order, or give one to a crystal that really has none."], "structure": {"cell": {"a": 4.693, "b": 7.255, "c": 4.754, "beta": 93.37}, "sites": [["Cu", "1a", 0, 0, 0], ["Hg", "1b", 0.0068, 0.5, 0.9921], ["Pu", "2c", 0.506, 0.2393, 0.4918], ["O", "1a", 0.3103, 0, 0.2677], ["O", "1a", 0.7033, 0, 0.716], ["O", "1b", 0.3331, 0.5, 0.2867], ["O", "1b", 0.6821, 0.5, 0.696], ["O", "2c", 0.2285, 0.2267, 0.7474], ["O", "2c", 0.7852, 0.2259, 0.2356]], "relaxed_in": "r²SCAN", "before_relaxation": {"source": "a calculated one from the Alexandria database", "space_group": "Cmmm", "cell": {"a": 6.605, "b": 7.133, "c": 7.163}, "sites": [["Cu", "2a", 0, 0, 0], ["Hg", "2d", 0, 0, 0.5], ["Pu", "4l", 0, 0.5, 0.2403], ["O", "4g", 0.2942, 0, 0], ["O", "4h", 0.3118, 0, 0.5], ["O", "8n", 0, 0.2385, 0.2318]]}}, "values": {"formation_energy_eV_per_atom": -1.911, "energy_above_hull_meV_per_atom": 81, "cohesive_energy_eV_per_atom": 4.71, "band_gap_eV": 0.71, "gap_is_direct": false, "least_direct_gap_eV": 0.73, "density_g_per_cm3": 9.04, "volume_Å3_per_atom": 13.47, "magnetic_order": "antiferromagnetic", "kind_of_order_is_decided_in_this_method": true, "net_moment_μB_per_formula_unit": 0.0, "formation_energy_with_spin_orbit_eV_per_atom": -1.974, "band_gap_with_spin_orbit_eV": 0.64, "dimensions_of_bonding": 3, "is_polar": true, "nearest_neighbours_Å": {"Pu–O": 1.84, "Cu–O": 1.88, "Hg–O": 2.01}, "neighbours": {"Cu": "6 O (2 at 1.88, 2 at 2.26 and 2 at 2.33 Å, the nearest two 177° apart) [CuO₆ octahedron, uneven bonds]", "Hg": "6 O (2 at 2.01 and 4 at 2.55 Å, the nearest two 180° apart)", "Pu": "6 O (2 at 1.84, 2 at 2.21 and 2 at 2.26 Å, the nearest two 174° apart) [PuO₆ octahedron, uneven bonds, angles 66 to 109°]", "O1 and O2": "1 Cu at 1.88 Å and 2 Pu at 2.21 Å", "O3 and O4": "1 Hg at 2.01 Å and 2 Pu at 2.26 Å", "O5 and O6": "1 Pu at 1.84 Å, 1 Cu at 2.26 to 2.33 Å and 1 Hg at 2.55 Å"}, "shortest_distances_of_other_pairs_Å": {"Pu–Pu": 3.47, "Cu–Hg": 3.63, "Cu–Pu": 3.67, "Hg–Pu": 3.75}, "lowest_mixture_of_other_formulas": [{"formula": "PuO2", "space_group": "Fm-3m", "share_of_atoms": 0.5, "formation_energy_eV_per_atom": -3.581, "structure_is_from": "the Materials Project"}, {"formula": "Cu2HgO4", "space_group": "I4_1/a", "share_of_atoms": 0.292, "formation_energy_eV_per_atom": -0.562, "structure_is_by_analogy": true}, {"formula": "O2", "space_group": "C2/m", "share_of_atoms": 0.125, "formation_energy_eV_per_atom": -0.028, "structure_is_from": "the Materials Project"}, {"formula": "HgO", "space_group": "Pnma", "share_of_atoms": 0.083, "formation_energy_eV_per_atom": -0.403, "structure_is_from": "the Materials Project"}], "energy_above_that_mixture_meV_per_atom": 81}, "notes_on_the_results": {"notes": ["The crystal's relaxation began in space group Cmmm with 12 atoms in the primitive cell, and didn't keep that symmetry.", "Through its 6 O, Cu shares edges with 2 Hg, and corners with 8 Pu. Through its 6 O, Hg shares edges with 2 Cu, and corners with 8 Pu. Through its 6 O, Pu shares edges with 2 Pu, and corners with 4 Cu and 4 Hg.", "The formation energy is relative to fcc Cu, solid Hg, distorted δ-Pu (not its usual form, antiferromagnetic in r²SCAN, unlike the real metal) and O₂ molecules.", "Spin–orbit coupling changes the gap by at most a third, and on average narrows the direct gaps by under a third of the least one, so the bands are taken not to be inverted by it."]}, "run_times": {"relaxation_and_ground_state": ["The learned potential PET-OMat, first guess at the structure, which DFT may not use (12 atoms): 11 s on 4 vCPUs (AMD EPYC).", "r²SCAN single point, 8 runs (12 atoms): from 19 s (150 k-points, light settings) to 2.1 min (192 k-points, spin-polarised, light settings) on 4 vCPUs, summing to 6.0 min.", "r²SCAN single point, 29 runs (spin-polarised): from 21 s (24 atoms, 96 k-points, light settings) to 4.5 min (24 atoms, 128 k-points, light settings) on 16 vCPUs, summing to 45 min.", "r²SCAN relaxation, 6 runs (spin-polarised): from 97 s (12 atoms, 256 k-points, 8 steps) to 11 min (24 atoms, 60 k-points, 18 steps) on 16 vCPUs (Intel Xeon), summing to 36 min.", "r²SCAN single point with band energies, 3 runs (24 atoms, spin-polarised): from 67 s (40 k-points, bands at 15 k-points) to 4.5 min (128 k-points, bands at 134 k-points) on 16 vCPUs (Intel Xeon), summing to 8.5 min.", "r²SCAN+SOC single point with band energies, 2 runs (24 atoms, 40 k-points): 15 min (bands at 15 k-points) and 59 min (with a search for the band edges over many further k-points) on 16 vCPUs (Intel Xeon).", "Together these used 44 vCPU-hours."]}}